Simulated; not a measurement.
{"formula": "Bi2O2(C4O4)", "space_group": "C2/m", "property": "dielectric response", "method": {"name": "r²SCAN perturbation theory for the field, and r²SCAN+rVV10 finite displacements for the vibrations, at 0 K", "program": "dft", "known_error": "In our tests of r²SCAN on salts of Pb or Bi, without spin–orbit coupling, the static permittivity was typically 17% from the measured one and up to 68% (12 crystals), and no electronic permittivity under 10 was compared with a measurement."}, "notes": ["The indices and the reflectance, at normal incidence, hold well below the gap and above the vibrations, and the polarisability is by Clausius and Mossotti's relation. A single permittivity is a mean over directions, and the single index and the reflectance follow from the mean electronic permittivity. The principal indices are listed lowest first, and the birefringence is their spread.", "Tensors have x along a and y in the plane of a and b, and a Born tensor is that of the atom at its site's listed position, with a row for each direction of the field. An element's sites are numbered in the structure's order.", "The listed frequencies are harmonic, at Γ and transverse, with each degenerate set given once. Stability away from Γ wasn't calculated.", "The remaining notes are on the crystal's structure and ground state.", "Without spin–orbit coupling, a wide gap in r²SCAN+rVV10 of an oxide of Bi is typically within about 10% of the measured edge of absorption."], "values": {"static_permittivity": 14.9, "electronic_permittivity": 4.35, "ionic_permittivity": 10.5, "refractive_index": 2.09, "principal_refractive_indices": [1.889, 2.134, 2.222], "birefringence": 0.333, "reflectance_below_the_gap": 0.124, "electronic_polarisability_Å3_per_formula_unit": 20.5, "static_permittivity_tensor": [[6.68, 0, 1.53], [0, 17.1, 0], [1.53, 0, 20.9]], "electronic_permittivity_tensor": [[3.8, 0, 0.51], [0, 4.55, 0], [0.51, 0, 4.7]], "born_charges_e": [{"site": "Bi", "mean": 4.41, "tensor": [[3.18, 0, 0.1], [0, 4.71, 0], [0.11, 0, 5.34]]}, {"site": "C", "mean": 0.97, "tensor": [[0.83, -1.56, 0.79], [-1.98, 1.14, -2.15], [0.72, -1.64, 0.95]]}, {"site": "O1", "mean": -2.49, "tensor": [[-2.06, 0, 0.23], [0, -0.99, 0], [0.24, 0, -4.43]]}, {"site": "O2", "mean": -1.93, "tensor": [[-1.39, 0.74, -0.95], [1.28, -3.0, 1.15], [-0.9, 0.92, -1.41]]}], "infrared_active_frequencies_cm-1": [90, 119, 132, 148, 234, 237, 258, 378, 400, 554, 788, 1085, 1120, 1504, 1507], "permittivity_that_each_adds": [0.62, 1.09, 1.49, 1.68, 0.06, 0.73, 4.14, 0.03, 0.12, 0.15, 0.0, 0.01, 0.01, 0.18, 0.24], "other_optical_frequencies_cm-1": [51, 84, 91, 124, 131, 167, 213, 339, 542, 562, 627, 645, 657, 755, 851, 1118, 1602, 1812], "highest_polar_longitudinal_frequency_cm-1": 1626}, "structure": {"cell": {"a": 9.633, "b": 7.889, "c": 4.295, "beta": 95.43}, "sites": [["Bi", "4i", 0.1463, 0, 0.2928], ["C", "8j", 0.0569, 0.4071, 0.1263], ["O", "4i", 0.0743, 0, 0.766], ["O", "8j", 0.1317, 0.305, 0.2895]], "relaxed_in": "r²SCAN+rVV10", "starting_structure": "a calculated one from the Open Quantum Materials Database"}, "ground_state": {"method": "r²SCAN+rVV10", "program": "dft", "energy_above_hull_meV_per_atom": 274, "magnetic_order": "none"}, "notes_on_the_results": {"notes": ["Light that passes straight through the layers has indices of 2.123 and 2.134, which differ by 0.011.", "For a field straight across the layers the static permittivity is 7.10. Of the 10.5 that the ions add to the mean permittivity, 4.14 comes from the vibration at 258 cm⁻¹ (kinetic energy 93% O), 1.68 from that at 148 cm⁻¹ (71% O, 17% C and 12% Bi) and 1.49 from that at 132 cm⁻¹ (69% O and 26% C). The lowest vibration that adds 0.1 or more is at 90 cm⁻¹ (43% O, 38% C and 19% Bi), and adds 0.62. The polar vibrations' mean frequency, weighted by what each adds and taken over inverse squares, is 164 cm⁻¹.", "The lowest optical vibration's kinetic energy is 93% O, and the highest one's 77% C and 23% O.", "The structure's symmetry forbids piezoelectricity."]}, "run_times": {"this_property": ["r²SCAN+rVV10 finite-difference Γ-point phonons with their ground state (12 atoms, 120 k-points): 67 s on 16 vCPUs (AMD EPYC).", "r²SCAN DFPT permittivity and Born charges with their ground state (12 atoms, 120 k-points, further k-points of its own for the field's response): 14 s on 16 vCPUs (AMD EPYC).", "Together these used 22 vCPU-minutes."]}}